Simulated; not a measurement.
{"material": "Mg(0001) on Hf-ended SrHfO₃(010) (orthorhombic perovskite structure)", "family": "metal films on oxides and halides", "design": {"metal": "Mg(0001)", "substrate": "SrHfO3(010):Hf"}, "interface": "Mg(0001) on Hf-ended SrHfO₃(010) (orthorhombic perovskite structure)", "metal_structure": "hcp", "model": "A clean film on a clean face, at 0 K. It is strained to a common cell with at least six of its atoms to a layer, and never to a smaller one or a multiple of that, even where the two lattices match, so it usually meets the face at many different sites. The work of adhesion is the work to part them, or twice the metal's surface energy if that is less. The contact angle follows from it by the Young–Dupré equation.", "method": "r²SCAN+rVV10 with PAW at 450 eV, in the DFT code. The learned potential PET-MAD searched for the face's reconstruction and the film's placing, and DFT relaxed the lowest that it found, with the ceramic's lower half held and the film's outer layers rigid. There is no dipole correction. Each material's crystal and surface energy, and an insulator's band edges, were calculated once beforehand, and aren't among this design's timed runs.", "check_against_measurements": {"summary": "The work of adhesion was compared with published wetting, mostly read at second hand (Harding 1970, Ogino 1973, Li 1992, Gladkikh 2015, and others). Nearly all is of liquid drops, whose works were divided by 0.78, the median ratio of the liquids' measured tensions to the calculated surface energies. On 46 pairs, changes were 0.73 J/m² off, against 0.84 for predicting none, but changes of substrate alone were no better than predicting none, and Fe, Co and Ni on silica came out about 1 J/m² too low. So the least change is supported only for a change of metal. A single contact angle, fitted to all pairs, does better, at 0.60. Pairs that reacted in the laboratory were left out, though some are allowed here, such as Ti on MgO. The angle was not scored, and the height and the barrier are unchecked. Three pairs that were found later, on Y₂O₃ and BaTiO₃, were missed by 0.4 to 0.6 J/m², and leave those figures nearly as they are. Only 16 of the listed crystals were compared, so the rest are unchecked, as are films of Sb, Bi and compounds.", "properties": {"work of adhesion": {"bar": "missed, with an error in a change of 0.73 J/m² where at most 0.45 was allowed, and 73% of signs right where 80% were needed", "least_change_taken_as_resolved": "0.8 J/m²"}}, "failed": {"a work of adhesion's change between two substrates": "an error in a change of 0.68 J/m², against a bar of 0.45 and 0.60 for predicting no change"}}, "warnings": ["This face's ending names its highest atoms, or an ionic crystal's highest cation, which needn't make up its whole outer plane."], "work_of_adhesion_J_per_m2": 0.84, "work_to_part_J_per_m2": 0.84, "work_to_part_before_sides_relax_J_per_m2": 1.44, "work_to_part_by_PET_MAD_J_per_m2": 0.55, "given_back_as_sides_relax_J_per_m2": {"film": 0.26, "ceramic": 0.34}, "contact_angle_degrees": 75, "metal_surface_energy_J_per_m2": 0.66, "ceramic_surface_energy_mean_of_both_faces_J_per_m2": 1.52, "first_layer_above_highest_ceramic_atom_angstrom": 1.95, "first_layer_to_nearest_ceramic_atom": {"Mg–Sr": {"least_angstrom": 3.73, "mean_angstrom": 4.92, "film_atoms": 15, "film_atoms_near_the_least": 1, "near_means_within_angstrom": 0.35}, "Mg–O": {"least_angstrom": 2.05, "mean_angstrom": 2.77, "film_atoms": 15, "film_atoms_near_the_least": 8, "near_means_within_angstrom": 0.35}, "Mg–Hf": {"least_angstrom": 3.05, "mean_angstrom": 3.22, "film_atoms": 15, "film_atoms_near_the_least": 14, "near_means_within_angstrom": 0.35}}, "in_the_top_angstrom_of_a_cell_of_the_bare_face": "4 O and 2 Hf", "area_angstrom2": 133.1, "film_principal_strains": [0.0249, -0.0141], "angle_as_laid_between_film_shortest_in_plane_bond_and_face_shortest_repeat_degrees": 14.0, "k_mesh": [2, 2, 1], "electron_barrier_with_HSE06_edges_eV": 1.48, "ceramic_HSE06_gap_on_its_mesh_eV": 5.88, "barrier_range_over_the_middle_atoms_eV": 0.41, "barrier_definition": "The bulk's HSE06 conduction edge, lined up on the electrostatic potential at the slab's middle atoms, less the slab's r²SCAN+rVV10 Fermi level. The range is the span of those atoms' line-ups. That span is between single sites of a thin, relaxed slab, and isn't the mean's error. In 173 test designs the innermost atoms alone moved the mean by at most about 0.25 eV.", "bulk_HSE06_and_r2SCAN_edges_seconds_on_16_CPUs": 79, "crystals": ["SrHfO₃ is indexed in Pnma, with a = 5.781 Å, b = 8.139 Å, c = 5.754 Å, as DFT relaxed it. It started from the Materials Project's entry mp-3378, which PET-MAD relaxed first."], "structure_relaxed_by_PET_MAD": {"cell_angstrom": [[11.507, 0.0, 0.0], [0.0, 11.562, 0.0], [0.0, 0.0, 27.651]], "elements": ["Sr", "Sr", "Sr", "Sr", "Sr", "Sr", "Sr", "Sr", "O", "O", "O", "O", "O", "O", "O", "O", "O", "O", "O", "O", "O", "O", "O", "O", "Hf", "Hf", "Hf", "Hf", "Hf", "Hf", "Hf", "Hf", "O", "O", "O", "O", "O", "O", "O", "O", "Sr", "Sr", "Sr", "Sr", "Sr", "Sr", "Sr", "Sr", "O", "O", "O", "O", "O", "O", "O", "O", "O", "O", "O", "O", "O", "O", "O", "O", "Hf", "Hf", "Hf", "Hf", "Hf", "Hf", "Hf", "Hf", "O", "O", "O", "O", "O", "O", "O", "O", "Mg", "Mg", "Mg", "Mg", "Mg", "Mg", "Mg", "Mg", "Mg", "Mg", "Mg", "Mg", "Mg", "Mg", "Mg", "Mg", "Mg", "Mg", "Mg", "Mg", "Mg", "Mg", "Mg", "Mg", "Mg", "Mg", "Mg", "Mg", "Mg", "Mg", "Mg", "Mg", "Mg", "Mg", "Mg", "Mg", "Mg", "Mg", "Mg", "Mg", "Mg", "Mg", "Mg", "Mg", "Mg", "Mg", "Mg", "Mg", "Mg", "Mg", "Mg", "Mg", "Mg", "Mg", "Mg", "Mg", "Mg", "Mg", "Mg", "Mg"], "positions_angstrom": [[11.408, 5.559, 5.641], [11.408, 11.34, 5.641], [5.654, 5.559, 5.641], [5.654, 11.34, 5.641], [2.976, 2.668, 5.642], [2.976, 8.449, 5.642], [8.73, 2.668, 5.642], [8.73, 8.449, 5.642], [5.371, 3.041, 5.5], [5.371, 8.822, 5.5], [11.125, 3.041, 5.5], [11.125, 8.822, 5.5], [3.26, 0.15, 5.5], [3.26, 5.931, 5.5], [9.013, 0.15, 5.5], [9.013, 5.931, 5.5], [1.665, 4.096, 7.228], [1.665, 9.878, 7.228], [7.419, 4.096, 7.228], [7.419, 9.878, 7.228], [1.212, 1.206, 7.228], [1.212, 6.987, 7.228], [6.966, 1.206, 7.228], [6.966, 6.987, 7.228], [2.87, 11.537, 7.483], [2.87, 5.756, 7.483], [8.624, 11.537, 7.483], [8.624, 5.756, 7.483], [0.007, 2.865, 7.483], [0.007, 8.646, 7.483], [5.761, 2.865, 7.483], [5.761, 8.646, 7.483], [4.503, 4.524, 7.822], [4.503, 10.305, 7.822], [10.257, 4.524, 7.822], [10.257, 10.305, 7.822], [4.128, 1.633, 7.822], [4.128, 7.414, 7.822], [9.881, 1.633, 7.822], [9.881, 7.414, 7.822], [2.907, 2.989, 9.591], [2.941, 8.83, 9.571], [8.646, 3.012, 9.586], [8.694, 8.758, 9.642], [5.723, 0.136, 9.584], [5.719, 5.905, 9.621], [11.472, 0.131, 9.566], [11.435, 5.874, 9.614], [2.432, 5.781, 9.577], [2.43, 11.515, 9.609], [8.192, 5.792, 9.631], [8.198, 11.465, 9.568], [0.43, 2.836, 9.565], [0.484, 8.523, 9.679], [6.187, 2.84, 9.607], [6.198, 8.604, 9.572], [4.267, 1.514, 11.13], [4.204, 7.345, 11.145], [10.02, 1.49, 11.128], [10.07, 7.245, 11.335], [4.323, 4.372, 11.211], [4.404, 10.238, 11.198], [10.014, 4.378, 11.155], [10.215, 10.171, 11.157], [-0.072, 2.946, 11.504], [0.033, 8.744, 11.641], [5.737, 2.868, 11.582], [5.74, 8.739, 11.514], [2.893, 0.089, 11.576], [2.921, 5.81, 11.509], [8.677, 0.004, 11.511], [8.576, 5.803, 11.634], [1.452, 1.588, 11.972], [1.508, 7.181, 12.409], [7.102, 1.26, 11.953], [6.902, 7.043, 11.999], [1.235, 4.564, 11.797], [1.538, 10.127, 12.06], [7.242, 4.203, 12.032], [7.461, 9.856, 11.876], [1.412, 1.944, 14.024], [3.936, 4.544, 14.455], [2.724, 7.553, 14.134], [1.623, 10.399, 14.16], [7.158, 4.037, 14.106], [6.037, 6.852, 13.944], [4.807, 9.986, 14.469], [4.312, 1.501, 14.529], [10.15, 3.257, 14.584], [9.146, 6.248, 14.793], [7.925, 9.42, 13.842], [7.166, 0.963, 14.037], [11.921, 5.648, 13.33], [10.739, 8.691, 14.808], [10.198, 11.708, 14.524], [2.505, 0.86, 16.919], [4.827, 3.192, 17.06], [3.967, 6.318, 16.962], [3.154, 9.327, 16.932], [7.94, 2.423, 16.789], [7.004, 5.51, 16.899], [6.292, 8.577, 16.824], [5.594, 11.67, 16.965], [10.985, 1.701, 17.067], [10.156, 4.767, 17.176], [9.306, 7.866, 17.216], [8.587, 10.866, 16.934], [1.694, 3.969, 16.646], [0.866, 7.039, 16.812], [11.686, 10.252, 17.08], [1.156, 2.243, 19.589], [3.458, 4.556, 19.589], [2.691, 7.639, 19.589], [1.923, 10.722, 19.589], [6.526, 3.785, 19.589], [5.759, 6.868, 19.589], [4.992, 9.951, 19.589], [4.225, 1.472, 19.589], [9.595, 3.014, 19.589], [8.828, 6.097, 19.589], [8.061, 9.18, 19.589], [7.294, 0.702, 19.589], [11.897, 5.326, 19.589], [11.129, 8.41, 19.589], [10.362, 11.493, 19.589], [2.435, 0.958, 22.151], [4.736, 3.271, 22.151], [3.969, 6.354, 22.151], [3.202, 9.437, 22.151], [7.805, 2.5, 22.151], [7.038, 5.583, 22.151], [6.271, 8.666, 22.151], [5.504, 11.75, 22.151], [10.874, 1.729, 22.151], [10.106, 4.812, 22.151], [9.339, 7.896, 22.151], [8.572, 10.979, 22.151], [1.668, 4.042, 22.151], [0.9, 7.125, 22.151], [11.641, 10.208, 22.151]]}, "structure_relaxed_by_DFT": {"cell_angstrom": [[11.507, 0.0, 0.0], [0.0, 11.562, 0.0], [0.0, 0.0, 27.651]], "elements": ["Sr", "Sr", "Sr", "Sr", "Sr", "Sr", "Sr", "Sr", "O", "O", "O", "O", "O", "O", "O", "O", "O", "O", "O", "O", "O", "O", "O", "O", "Hf", "Hf", "Hf", "Hf", "Hf", "Hf", "Hf", "Hf", "O", "O", "O", "O", "O", "O", "O", "O", "Sr", "Sr", "Sr", "Sr", "Sr", "Sr", "Sr", "Sr", "O", "O", "O", "O", "O", "O", "O", "O", "O", "O", "O", "O", "O", "O", "O", "O", "Hf", "Hf", "Hf", "Hf", "Hf", "Hf", "Hf", "Hf", "O", "O", "O", "O", "O", "O", "O", "O", "Mg", "Mg", "Mg", "Mg", "Mg", "Mg", "Mg", "Mg", "Mg", "Mg", "Mg", "Mg", "Mg", "Mg", "Mg", "Mg", "Mg", "Mg", "Mg", "Mg", "Mg", "Mg", "Mg", "Mg", "Mg", "Mg", "Mg", "Mg", "Mg", "Mg", "Mg", "Mg", "Mg", "Mg", "Mg", "Mg", "Mg", "Mg", "Mg", "Mg", "Mg", "Mg", "Mg", "Mg", "Mg", "Mg", "Mg", "Mg", "Mg", "Mg", "Mg", "Mg", "Mg", "Mg", "Mg", "Mg", "Mg", "Mg", "Mg", "Mg"], "positions_angstrom": [[11.408, 5.559, 5.641], [11.408, 11.34, 5.641], [5.654, 5.559, 5.641], [5.654, 11.34, 5.641], [2.976, 2.668, 5.642], [2.976, 8.449, 5.642], [8.73, 2.668, 5.642], [8.73, 8.449, 5.642], [5.371, 3.041, 5.5], [5.371, 8.822, 5.5], [11.125, 3.041, 5.5], [11.125, 8.822, 5.5], [3.26, 0.15, 5.5], [3.26, 5.931, 5.5], [9.013, 0.15, 5.5], [9.013, 5.931, 5.5], [1.665, 4.096, 7.228], [1.665, 9.878, 7.228], [7.419, 4.096, 7.228], [7.419, 9.878, 7.228], [1.212, 1.206, 7.228], [1.212, 6.987, 7.228], [6.966, 1.206, 7.228], [6.966, 6.987, 7.228], [2.87, 11.537, 7.483], [2.87, 5.756, 7.483], [8.624, 11.537, 7.483], [8.624, 5.756, 7.483], [0.007, 2.865, 7.483], [0.007, 8.646, 7.483], [5.761, 2.865, 7.483], [5.761, 8.646, 7.483], [4.503, 4.524, 7.822], [4.503, 10.305, 7.822], [10.257, 4.524, 7.822], [10.257, 10.305, 7.822], [4.128, 1.633, 7.822], [4.128, 7.414, 7.822], [9.881, 1.633, 7.822], [9.881, 7.414, 7.822], [2.892, 2.989, 9.597], [2.938, 8.831, 9.572], [8.644, 3.01, 9.587], [8.696, 8.758, 9.632], [5.722, 0.137, 9.578], [5.712, 5.908, 9.616], [11.478, 0.12, 9.577], [11.441, 5.867, 9.617], [2.441, 5.788, 9.554], [2.437, 11.524, 9.582], [8.187, 5.791, 9.604], [8.188, 11.471, 9.554], [0.422, 2.843, 9.542], [0.472, 8.553, 9.636], [6.187, 2.847, 9.581], [6.2, 8.62, 9.559], [4.269, 1.518, 11.106], [4.209, 7.345, 11.132], [10.014, 1.493, 11.099], [10.062, 7.249, 11.287], [4.323, 4.378, 11.177], [4.404, 10.238, 11.163], [10.009, 4.38, 11.141], [10.196, 10.175, 11.132], [-0.077, 2.944, 11.487], [0.031, 8.732, 11.607], [5.73, 2.88, 11.548], [5.745, 8.738, 11.506], [2.904, 0.085, 11.547], [2.915, 5.822, 11.495], [8.676, 0.002, 11.495], [8.575, 5.809, 11.602], [1.459, 1.587, 11.898], [1.457, 7.198, 12.276], [7.093, 1.27, 11.895], [6.912, 7.044, 11.954], [1.222, 4.567, 11.731], [1.525, 10.137, 11.978], [7.236, 4.212, 11.978], [7.455, 9.864, 11.868], [1.401, 1.987, 13.98], [3.82, 4.581, 14.435], [2.588, 7.585, 14.116], [1.64, 10.447, 14.118], [7.091, 4.044, 14.079], [6.068, 6.879, 13.955], [4.797, 9.958, 14.467], [4.296, 1.5, 14.494], [10.104, 3.232, 14.549], [9.132, 6.219, 14.758], [7.939, 9.439, 13.856], [7.18, 0.985, 14.005], [11.935, 5.617, 13.3], [10.841, 8.605, 14.754], [10.217, 11.658, 14.506], [2.497, 0.866, 16.904], [4.817, 3.223, 17.019], [3.997, 6.339, 16.951], [3.142, 9.324, 16.92], [7.946, 2.465, 16.793], [7.01, 5.535, 16.898], [6.299, 8.601, 16.863], [5.59, 11.691, 16.924], [10.966, 1.69, 17.04], [10.174, 4.767, 17.144], [9.316, 7.897, 17.157], [8.59, 10.894, 16.933], [1.703, 3.964, 16.7], [0.872, 7.003, 16.848], [11.666, 10.242, 17.053], [1.163, 2.238, 19.537], [3.464, 4.55, 19.537], [2.697, 7.634, 19.537], [1.93, 10.717, 19.537], [6.533, 3.78, 19.537], [5.766, 6.863, 19.537], [4.999, 9.946, 19.537], [4.231, 1.467, 19.537], [9.602, 3.009, 19.537], [8.834, 6.092, 19.537], [8.067, 9.175, 19.537], [7.3, 0.696, 19.537], [11.903, 5.321, 19.537], [11.136, 8.404, 19.537], [10.369, 11.488, 19.537], [2.441, 0.953, 22.099], [4.743, 3.266, 22.099], [3.976, 6.349, 22.099], [3.208, 9.432, 22.099], [7.812, 2.495, 22.099], [7.044, 5.578, 22.099], [6.277, 8.661, 22.099], [5.51, 11.745, 22.099], [10.88, 1.724, 22.099], [10.113, 4.807, 22.099], [9.346, 7.891, 22.099], [8.579, 10.974, 22.099], [1.674, 4.036, 22.099], [0.907, 7.12, 22.099], [11.647, 10.203, 22.099]]}, "notes_on_the_results": {"warnings": ["The ceramic's top, from which the height is taken, is at its highest O, and 0.47 Å above the bare face's. Of the atoms in its outer 1 Å, 6 of 16 O have risen by 0.11 to 0.47 Å, 2 of 8 Hf have risen by 0.11 Å and 7 of 16 O have sunk by 0.14 to 0.22 Å. The rest have kept their heights within 0.1 Å."]}, "run_times": ["search of a film's placings with PET-MAD (140 atoms): 143 s on 16 vCPUs (AMD EPYC).", "r²SCAN+rVV10 relaxation of a slab, 5 runs (60 to 140 atoms): 32 to 398 s each on 16 vCPUs (AMD EPYC, Intel Xeon).", "r²SCAN+rVV10 levels of a slab (140 atoms): 87 s on 16 vCPUs (AMD EPYC)."]}